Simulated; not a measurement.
{"formula": "SrFePuO5", "space_group": "C2/c", "property": "relaxed structure and formation energy", "method": {"name": "r²SCAN+U (U = 2.5 eV on Fe)", "program": "dft", "known_error": "On oxides and halides with a U in our tests, it missed measured formation enthalpies by 0.03 eV per atom and volumes by 1% on average."}, "notes": ["A learned potential took the relaxation's first steps, and DFT finished it. No distortion of lower symmetry was looked for, except any that an order of spins or orbitals brings, so the crystal may be unstable against one.", "The values with spin–orbit coupling rest on a further run, with no atom moved and the spins started along c. All the others leave it out. With Pa to Cm we haven't tested the coupling's effect on the formation energy against measurement, and it can differ much between functionals and between programs.", "The hull is built from a list of measured and predicted phases of these elements, in the same method. Most of those were relaxed by a learned potential and then loosely by DFT, which in a few left the potential's cell as it was.", "The energies of the metals with a U, and of O₂, F₂ and Cl₂, each have a shift that is fitted to measured formation enthalpies.", "The density takes Pu's mass number as 244.", "A label such as O1 counts that element's sites, in the structure's order.", "Our list of phases has no other structure of this formula, so none was compared.", "A partly filled 5f shell has several states in r²SCAN, and a calculation can end in one that is up to 0.1 eV per atom above the lowest, with another gap and another ranking of the magnetic orders.", "The moments on plutonium are the spins alone, without the orbital moment, which opposes the spin and is usually as large or larger. The real moments on plutonium, and their order, may be quite different, or they may vanish.", "Plutonium has no stable isotope, so this crystal is radioactive.", "Its gap is called direct or indirect in the zone of the magnetic cell, which is twice as large as the crystal's primitive cell and folds its bands. r²SCAN puts the filled 5f levels of plutonium too high and the empty ones too low, so the real gap may be much wider than r²SCAN's, as it was by 1.5 to 2 eV in our tests of three dioxides.", "r²SCAN+U can choose the wrong magnetic order, or give one to a crystal that really has none."], "structure": {"cell": {"a": 7.111, "b": 9.647, "c": 7.774, "beta": 113.43}, "sites": [["Sr", "4e", 0, 0.3354, 0.25], ["Fe", "4e", 0, 0.6846, 0.25], ["Pu", "4a", 0, 0, 0], ["O", "4e", 0, 0.0813, 0.25], ["O", "8f", 0.1066, 0.2044, 0.6108], ["O", "8f", 0.1865, 0.4422, 0.9134]], "relaxed_in": "r²SCAN+U (U = 2.5 eV on Fe)", "before_relaxation": {"source": "a calculated one from the Alexandria database", "space_group": "C2/c", "cell": {"a": 7.223, "b": 9.707, "c": 7.882, "beta": 114.14}, "sites": [["Sr", "4e", 0, 0.3318, 0.25], ["Fe", "4e", 0, 0.6838, 0.25], ["Pu", "4a", 0, 0, 0], ["O", "4e", 0, 0.0758, 0.25], ["O", "8f", 0.1022, 0.2062, 0.6077], ["O", "8f", 0.1883, 0.4447, 0.9085]]}}, "values": {"formation_energy_eV_per_atom": -2.753, "energy_above_hull_meV_per_atom": 74, "band_gap_eV": 1.17, "gap_is_direct": true, "least_direct_gap_eV": 1.17, "density_g_per_cm3": 6.35, "volume_Å3_per_atom": 15.29, "magnetic_order": "antiferromagnetic", "kind_of_order_is_decided_in_this_method": true, "net_moment_μB_per_formula_unit": 0.0, "formation_energy_with_spin_orbit_eV_per_atom": -2.799, "band_gap_with_spin_orbit_eV": 1.16, "dimensions_of_bonding": 3, "is_polar": false, "nearest_neighbours_Å": {"Fe–O": 1.88, "Pu–O": 2.1, "Sr–O": 2.45}, "neighbours": {"Sr": "7 O at 2.45 to 2.89 Å", "Fe": "4 O at 1.88 Å [FeO₄ tetrahedron, angles 99 to 115°]", "Pu": "6 O (2 at 2.10, 2 at 2.13 and 2 at 2.16 Å) [PuO₆ octahedron, angles 84 to 96°]", "O1": "2 Pu at 2.10 Å (136° apart) and 1 Sr at 2.45 Å", "O2": "1 Fe at 1.88 Å, 1 Pu at 2.16 Å and 2 Sr at 2.60 and 2.89 Å", "O3": "1 Fe at 1.88 Å, 1 Pu at 2.13 Å and 1 Sr at 2.58 Å"}, "shortest_distances_of_other_pairs_Å": {"Sr–Fe": 3.37, "Fe–Pu": 3.61, "Sr–Pu": 3.67, "Pu–Pu": 3.89}, "lowest_mixture_of_other_formulas": [{"formula": "Sr2Pu2O7", "space_group": "P-1", "share_of_atoms": 0.688, "formation_energy_eV_per_atom": -3.337, "structure_is_by_analogy": true}, {"formula": "Fe2O3", "space_group": "R-3c", "share_of_atoms": 0.312, "formation_energy_eV_per_atom": -1.703, "structure_is_from": "the Materials Project"}], "energy_above_that_mixture_meV_per_atom": 74}, "notes_on_the_results": {"notes": ["Through its 7 O, Sr shares edges with 2 Sr, 1 Fe and 4 Pu, and corners with 4 Fe. Through its 4 O, Fe shares an edge with 1 Sr, and corners with 4 Sr and 4 Pu. Through its 6 O, Pu shares edges with 4 Sr, and corners with 4 Fe and 2 Pu (Pu–O–Pu 136°).", "The formation energy is relative to fcc Sr (ferromagnetic in r²SCAN, unlike the real metal; the moments lower that metal by about 8 meV per Sr atom), Fe's fitted energy, distorted δ-Pu (not its usual form, antiferromagnetic in r²SCAN, unlike the real metal) and O₂'s fitted energy.", "Occupations of the d shells' natural orbitals, out of 1 for each spin, with U = 2.5 eV on Fe: Fe, majority 1.00, 0.99 × 3, 0.98 and minority 0.23, 0.22, 0.20, 0.13, 0.12."]}, "run_times": {"relaxation_and_ground_state": ["The learned potential PET-OMat, first guess at the structure, which DFT may not use (16 atoms): 6 s on 4 vCPUs (AMD EPYC).", "r²SCAN+U single point, 7 runs (16 atoms): from 30 s (48 k-points, light settings) to 9.6 min (45 k-points, spin-polarised) on 4 vCPUs (Intel Xeon), summing to 36 min.", "r²SCAN+U single point, 22 runs (spin-polarised): from 50 s (16 atoms, 48 k-points, light settings) to 12 min (32 atoms, 32 k-points, light settings) on 16 vCPUs, summing to 81 min.", "r²SCAN+U relaxation, with its SCF unconverged (16 atoms, 45 k-points, spin-polarised): 74 s on 16 vCPUs (Intel Xeon).", "r²SCAN+U relaxation, 4 runs (spin-polarised): from 59 s (16 atoms, 45 k-points, 6 steps) to 6.8 min (16 atoms, 45 k-points, 8 steps) on 16 vCPUs (Intel Xeon), summing to 17 min.", "r²SCAN+U single point with band energies, 3 runs (32 atoms, spin-polarised): from 3.4 min (12 k-points, bands at 11 k-points) to 8.8 min (80 k-points, bands at 11 k-points) on 16 vCPUs (Intel Xeon), summing to 20 min.", "r²SCAN+U+SOC single point with band energies (32 atoms, 12 k-points, bands at 11 k-points): 19 min on 16 vCPUs (Intel Xeon).", "Together these used 39 vCPU-hours."]}}